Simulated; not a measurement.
{"series": "The ions of W(NtBu)(NMe2)ₙ, in the gas", "what_changes": "the number of NMe2 ligands, n", "about": "These values are gathered from the members' own records, and the series may have further members that aren't given here. A pair of members is compared in the methods that have both. The methods disagree on it if two put it in opposite orders, each by more than any stated margin, and it's otherwise too close to tell if one is within that margin. Signs are counted likewise. A percentage is null where the mean size is within the margin. Agreement between methods doesn't show that they're right.", "quantities": [{"quantity": "the vertical ionisation energy, in eV", "methods_and_checks": ["Single points in PySCF, in a triple-zeta basis with diffuse functions (quadruple zeta for CCSD(T)), on ωB97X-D3(BJ) structures, with a shared spin–orbit shift and, unless the value is vertical, zero-point energy. A member may never have been made. The check that follows covers only the members that are marked as within it. On 24 measured vertical ionisation energies of transition metals' compounds (d⁰ and d¹⁰ halides and oxides, metallocenes and two carbonyls), ωB97M-V is off by a mean of 0.22 eV (2.3%), which passes the limit of 5% that was set beforehand, as do its trends."], "members": [{"member": "W(NtBu)", "note": "In the reference determinant of B2GP-PLYP-D3(BJ), W(NtBu) is a mixture of spins (⟨S²⟩ is 2.31, against 2.00 for a pure triplet), which makes B2GP-PLYP-D3(BJ) less sure.", "ωB97M-V": 6.76, "PBE0-D3(BJ)": 6.37, "r²SCAN-D4": 6.24, "B2GP-PLYP-D3(BJ)": 6.65, "CCSD(T)": 6.71}, {"member": "W(NtBu)(NMe2)", "note": "In ωB97M-V, W(NtBu)(NMe2)⁺ at the neutral's structure is a mixture of spins (⟨S²⟩ is 2.17, against 2.00 for a pure triplet), and no energy is corrected for that. The doublet of W(NtBu)(NMe2) lies too close to its quartet to be sure of its spin.", "ωB97M-V": 7.0, "PBE0-D3(BJ)": 6.84, "r²SCAN-D4": 6.71, "B2GP-PLYP-D3(BJ)": 7.18}, {"member": "W(NtBu)(NMe2)2", "ωB97M-V": 5.78, "PBE0-D3(BJ)": 5.54, "r²SCAN-D4": 5.46, "B2GP-PLYP-D3(BJ)": 5.62}], "agreement": {"margin": 0.05, "all methods": {"on_each_member's_sign": {"agree": 3, "disagree": 0}, "on_each_pair's_order": {"agree": 3, "disagree": 0}}, "PBE0-D3(BJ) against ωB97M-V": {"on_each_member's_sign": {"agree": 3, "disagree": 0}, "on_each_pair's_order": {"agree": 3, "disagree": 0}, "mean_difference": -0.263, "mean_absolute_difference_as_percent_of_the_mean_size": 4.0, "mean_absolute_difference_in_changes_between_members_as_percent_of_their_mean_size": 18.9}, "r²SCAN-D4 against ωB97M-V": {"on_each_member's_sign": {"agree": 3, "disagree": 0}, "on_each_pair's_order": {"agree": 3, "disagree": 0}, "mean_difference": -0.377, "mean_absolute_difference_as_percent_of_the_mean_size": 5.8, "mean_absolute_difference_in_changes_between_members_as_percent_of_their_mean_size": 18.9}, "B2GP-PLYP-D3(BJ) against ωB97M-V": {"on_each_member's_sign": {"agree": 3, "disagree": 0}, "on_each_pair's_order": {"agree": 3, "disagree": 0}, "mean_difference": -0.03, "mean_absolute_difference_as_percent_of_the_mean_size": 2.3, "mean_absolute_difference_in_changes_between_members_as_percent_of_their_mean_size": 27.9}}}, {"quantity": "the adiabatic ionisation energy, in eV", "methods_and_checks": ["Single points in PySCF, in a triple-zeta basis with diffuse functions (quadruple zeta for CCSD(T)), on ωB97X-D3(BJ) structures, with a shared spin–orbit shift and, unless the value is vertical, zero-point energy. A member may never have been made. Each ion has the lowest form that any start reached. Other isomers weren't searched for, and may lie lower. The check that follows covers only the members that are marked as within it. On 23 measured adiabatic ionisation energies of transition metals' compounds (small oxides, carbonyls, Cp compounds and three monofluorides), ωB97M-V is off by a mean of 0.22 eV (2.9%), which passes the limit of 5% that was set beforehand, as do its trends."], "members": [{"member": "W(NtBu)", "note": "In the reference determinant of B2GP-PLYP-D3(BJ), W(NtBu) is a mixture of spins (⟨S²⟩ is 2.31, against 2.00 for a pure triplet), which makes B2GP-PLYP-D3(BJ) less sure.", "ωB97M-V": 6.73, "PBE0-D3(BJ)": 6.36, "r²SCAN-D4": 6.22, "B2GP-PLYP-D3(BJ)": 6.61, "CCSD(T)": 6.69}, {"member": "W(NtBu)(NMe2)", "note": "The doublet of W(NtBu)(NMe2) lies too close to its quartet to be sure of its spin. The triplet of W(NtBu)(NMe2)⁺ lies too close to its singlet to be sure of its spin. Its own record has more doubts.", "ωB97M-V": 6.14, "PBE0-D3(BJ)": 6.16, "r²SCAN-D4": 6.06, "B2GP-PLYP-D3(BJ)": 5.84}, {"member": "W(NtBu)(NMe2)2", "ωB97M-V": 5.74, "PBE0-D3(BJ)": 5.52, "r²SCAN-D4": 5.44, "B2GP-PLYP-D3(BJ)": 5.6}], "agreement": {"margin": 0.05, "all methods": {"on_each_member's_sign": {"agree": 3, "disagree": 0}, "on_each_pair's_order": {"agree": 3, "disagree": 0}}, "PBE0-D3(BJ) against ωB97M-V": {"on_each_member's_sign": {"agree": 3, "disagree": 0}, "on_each_pair's_order": {"agree": 3, "disagree": 0}, "mean_difference": -0.19, "mean_absolute_difference_as_percent_of_the_mean_size": 3.3, "mean_absolute_difference_in_changes_between_members_as_percent_of_their_mean_size": 39.4}, "r²SCAN-D4 against ωB97M-V": {"on_each_member's_sign": {"agree": 3, "disagree": 0}, "on_each_pair's_order": {"agree": 3, "disagree": 0}, "mean_difference": -0.297, "mean_absolute_difference_as_percent_of_the_mean_size": 4.8, "mean_absolute_difference_in_changes_between_members_as_percent_of_their_mean_size": 43.4}, "B2GP-PLYP-D3(BJ) against ωB97M-V": {"on_each_member's_sign": {"agree": 3, "disagree": 0}, "on_each_pair's_order": {"agree": 3, "disagree": 0}, "mean_difference": -0.187, "mean_absolute_difference_as_percent_of_the_mean_size": 3.0, "mean_absolute_difference_in_changes_between_members_as_percent_of_their_mean_size": 18.2}}}, {"quantity": "the adiabatic electron affinity, in eV", "methods_and_checks": ["Single points in PySCF, in a triple-zeta basis with diffuse functions (quadruple zeta for CCSD(T)), on ωB97X-D3(BJ) structures, with a shared spin–orbit shift and, unless the value is vertical, zero-point energy. A member may never have been made. Each ion has the lowest form that any start reached. Other isomers weren't searched for, and may lie lower. The check that follows covers only the members that are marked as within it. On 36 measured adiabatic electron affinities of transition metals' compounds (mostly oxides and carbonyls, with only two halides), ωB97M-V is off by a mean of 0.20 eV (9.8%), which passes the limit of 12% that was set beforehand, as do its trends."], "members": [{"member": "W(NtBu)", "note": "In the reference determinant of B2GP-PLYP-D3(BJ), W(NtBu) is a mixture of spins (⟨S²⟩ is 2.31, against 2.00 for a pure triplet), which makes B2GP-PLYP-D3(BJ) less sure.", "ωB97M-V": 0.58, "PBE0-D3(BJ)": 0.6, "r²SCAN-D4": 0.72, "B2GP-PLYP-D3(BJ)": 0.45, "CCSD(T)": 0.58}, {"member": "W(NtBu)(NMe2)", "note": "The methods disagree on the spin of W(NtBu)(NMe2)⁻: the singlet is lower in r²SCAN-D4, by up to 0.05 eV. The relaxed W(NtBu)(NMe2)⁻ is taken as the triplet in every method. The doublet of W(NtBu)(NMe2) lies too close to its quartet to be sure of its spin.", "ωB97M-V": 1.2, "PBE0-D3(BJ)": 0.89, "r²SCAN-D4": 0.79, "B2GP-PLYP-D3(BJ)": 1.1}, {"member": "W(NtBu)(NMe2)2", "ωB97M-V": 0.28, "PBE0-D3(BJ)": 0.25, "r²SCAN-D4": 0.26, "B2GP-PLYP-D3(BJ)": 0.1}], "agreement": {"margin": 0.05, "all methods": {"on_each_member's_sign": {"agree": 3, "disagree": 0}, "on_each_pair's_order": {"agree": 3, "disagree": 0}}, "PBE0-D3(BJ) against ωB97M-V": {"on_each_member's_sign": {"agree": 3, "disagree": 0}, "on_each_pair's_order": {"agree": 3, "disagree": 0}, "mean_difference": -0.107, "mean_absolute_difference_as_percent_of_the_mean_size": 17.5, "mean_absolute_difference_in_changes_between_members_as_percent_of_their_mean_size": 35.9}, "r²SCAN-D4 against ωB97M-V": {"on_each_member's_sign": {"agree": 3, "disagree": 0}, "on_each_pair's_order": {"agree": 3, "disagree": 0}, "mean_difference": -0.0967, "mean_absolute_difference_as_percent_of_the_mean_size": 27.7, "mean_absolute_difference_in_changes_between_members_as_percent_of_their_mean_size": 59.8}, "B2GP-PLYP-D3(BJ) against ωB97M-V": {"on_each_member's_sign": {"agree": 3, "disagree": 0}, "on_each_pair's_order": {"agree": 3, "disagree": 0}, "mean_difference": -0.137, "mean_absolute_difference_as_percent_of_the_mean_size": 19.9, "mean_absolute_difference_in_changes_between_members_as_percent_of_their_mean_size": 8.7}}}, {"quantity": "the peak of the total cross section for ionisation by electrons, in Å²", "methods_and_checks": ["The binary-encounter-Bethe (BEB) model, on PySCF's Hartree–Fock orbitals with its threshold moved to DFT's ionisation energy, or on G₀W₀'s levels from ωB97X-D3(BJ). Both have core potentials beyond Ne. On 1 measured peak cross section of a transition metal's compound, BEB on Hartree–Fock's levels is off by 0.30 Å² (2.0%), but that is too few to judge."], "members": [{"member": "W(NtBu)", "note": "In the reference determinant of B2GP-PLYP-D3(BJ), W(NtBu) is a mixture of spins (⟨S²⟩ is 2.31, against 2.00 for a pure triplet), which makes B2GP-PLYP-D3(BJ) less sure.", "BEB on Hartree–Fock's levels": 17.7, "BEB on G₀W₀'s levels": 21.2}, {"member": "W(NtBu)(NMe2)", "note": "The doublet of W(NtBu)(NMe2) lies too close to its quartet to be sure of its spin.", "BEB on Hartree–Fock's levels": 25.4, "BEB on G₀W₀'s levels": 29.8}, {"member": "W(NtBu)(NMe2)2", "BEB on Hartree–Fock's levels": 34.0, "BEB on G₀W₀'s levels": 39.1}], "agreement": {"BEB on G₀W₀'s levels against BEB on Hartree–Fock's levels": {"on_each_member's_sign": {"agree": 3, "disagree": 0}, "on_each_pair's_order": {"agree": 3, "disagree": 0}, "mean_difference": 4.33, "mean_absolute_difference_as_percent_of_the_mean_size": 16.9, "mean_absolute_difference_in_changes_between_members_as_percent_of_their_mean_size": 9.8}}}, {"quantity": "the mean static electronic polarisability, in Å³", "methods_and_checks": ["ωB97M-V without its VV10 term, in PySCF, with all electrons in x2c-TZVPPall and diffuse functions. The polarisability is the electronic part alone, from the dipole in small static fields. The check that follows covers only the members that are marked as within it. On 16 measured polarisabilities (of hydrides, halides, three metallocenes and OsO4), ωB97M-V is off by a mean of 0.31 Å³ (3.6%), which passes the limit of 6% that was set beforehand, as do its trends."], "members": [{"member": "W(NtBu)", "note": "In the reference determinant of B2GP-PLYP-D3(BJ), W(NtBu) is a mixture of spins (⟨S²⟩ is 2.31, against 2.00 for a pure triplet), which makes B2GP-PLYP-D3(BJ) less sure.", "ωB97M-V": 20.0}, {"member": "W(NtBu)(NMe2)", "note": "The doublet of W(NtBu)(NMe2) lies too close to its quartet to be sure of its spin.", "ωB97M-V": 22.0}, {"member": "W(NtBu)(NMe2)2", "ωB97M-V": 27.5}]}]}